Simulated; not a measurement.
{"formula": "Ca2PdSn3", "space_group": "Cm", "property": "relaxed structure and formation energy", "method": {"name": "r²SCAN", "program": "dft", "known_error": "On alloys and other crystals with few anions or none in our tests, it missed measured formation enthalpies by 0.05 eV per atom and volumes by 1.5% on average. Its competing phases and elements may have used any of our builds. Put on one zero, their energies agreed within 0.13 meV per atom in nine of ten, but about one magnetic run in fifty ended in another state."}, "notes": ["A learned potential took the relaxation's first steps, and DFT finished it. No distortion of lower symmetry was looked for, except any that an order of spins or orbitals brings, so the crystal may be unstable against one.", "The values with spin–orbit coupling rest on a further run, with no atom moved. All the others leave it out.", "The hull is built from a list of measured and predicted phases of these elements, in the same method. Most of those were relaxed by a learned potential and then loosely by DFT, which in a few left the potential's cell as it was.", "In our tests the cohesive energies of 22 transition metals missed by 0.4 eV per atom on average, and a compound carries its elements' errors in proportion.", "The states at the Fermi level are averaged over about 0.1 eV.", "A label such as Ca1 counts that element's sites, in the structure's order.", "The formation energy is relative to fcc Ca, fcc Pd (ferromagnetic in r²SCAN, unlike the real metal; the moments lower that metal by about 10 meV per Pd atom) and grey Sn.", "Our list of phases has no other structure of this formula, so none was compared.", "r²SCAN puts grey tin, the reference for Sn, about 0.1 eV per atom too far below white tin, the metal (against the real difference in Mehl et al., arXiv:2010.07168). So a metal's formation energy can be about 0.1 eV too high for each Sn atom, as our fit to measured intermetallics also finds, with a wide scatter. That changes its energy above the hull only where elemental Sn is a competing phase."], "values": {"formation_energy_eV_per_atom": -0.653, "energy_above_hull_meV_per_atom": 54, "cohesive_energy_eV_per_atom": 3.66, "band_gap_eV": 0.0, "states_at_fermi_level_per_eV_per_atom": 0.35, "unenhanced_sommerfeld_coefficient_mJ_per_K2_per_mol_of_atoms": 0.84, "density_g_per_cm3": 5.91, "volume_Å3_per_atom": 25.4, "magnetic_order": "none", "formation_energy_with_spin_orbit_eV_per_atom": -0.652, "band_gap_with_spin_orbit_eV": 0.0, "states_at_fermi_level_with_spin_orbit_per_eV_per_atom": 0.36, "dimensions_of_bonding": 3, "is_polar": true, "nearest_neighbours_Å": {"Pd–Sn": 2.66, "Ca–Pd": 3.13, "Ca–Sn": 3.3}, "neighbours": {"Ca1": "9 Sn at 3.30 to 3.63 Å, 3 Pd (1 at 3.32 and 2 at 3.62 Å) and 4 Ca (1 at 3.91, 1 at 3.93 and 2 at 4.07 Å)", "Ca2": "3 Pd (1 at 3.13 and 2 at 3.42 Å), 9 Sn at 3.32 to 3.86 Å and 4 Ca (1 at 3.91, 1 at 3.93 and 2 at 4.07 Å)", "Pd": "4 Sn (1 at 2.66, 2 at 2.71 and 1 at 2.76 Å) and 6 Ca at 3.13 to 3.62 Å", "Sn1": "1 Pd at 2.76 Å, 3 Sn (1 at 2.96 and 2 at 2.97 Å) and 6 Ca at 3.30 to 3.63 Å", "Sn2": "1 Pd at 2.66 Å, 3 Sn (2 at 2.97 and 1 at 3.17 Å) and 5 Ca (2 at 3.30, 1 at 3.31 and 2 at 3.33 Å) [1 more Ca at 3.86 Å]", "Sn3": "2 Pd at 2.71 Å, 2 Sn at 2.96 and 3.17 Å and 6 Ca (1 at 3.36, 3 at 3.37 and 2 at 3.53 Å)"}, "lowest_mixture_of_other_formulas": [{"formula": "CaPdSn2", "space_group": "Cmcm", "share_of_atoms": 0.667, "formation_energy_eV_per_atom": -0.685, "structure_is_from": "the Materials Project"}, {"formula": "CaSn", "space_group": "Cmcm", "share_of_atoms": 0.333, "formation_energy_eV_per_atom": -0.75, "structure_is_from": "the Materials Project"}], "energy_above_that_mixture_meV_per_atom": 54}, "structure": {"cell": {"a": 10.998, "b": 4.898, "c": 7.669, "beta": 132.47}, "sites": [["Ca", "2a", 0, 0, 0], ["Ca", "2a", 0.0994, 0, 0.5949], ["Pd", "2a", 0.3632, 0, 0.552], ["Sn", "2a", 0.3778, 0, 0.2063], ["Sn", "2a", 0.6782, 0, 0.9541], ["Sn", "2a", 0.7201, 0, 0.4059]], "relaxed_in": "r²SCAN", "before_relaxation": {"source": "a calculated one from the Alexandria database", "space_group": "Cm", "cell": {"a": 11.068, "b": 4.908, "c": 7.676, "beta": 131.99}, "sites": [["Ca", "2a", 0, 0, 0], ["Ca", "2a", 0.1017, 0, 0.5977], ["Pd", "2a", 0.3634, 0, 0.5568], ["Sn", "2a", 0.3796, 0, 0.2107], ["Sn", "2a", 0.6784, 0, 0.9505], ["Sn", "2a", 0.7218, 0, 0.4074]]}}, "notes_on_the_results": {"notes": ["No moments survive from a start with parallel spins."]}, "run_times": {"relaxation_and_ground_state": ["The learned potential PET-MAD, first guess at the structure, which DFT may not use (6 atoms): 11 s on 4 vCPUs (AMD EPYC).", "r²SCAN single point, 4 runs (6 atoms): from 11 s (245 k-points, light settings) to 32 s (576 k-points) on 4 vCPUs (AMD EPYC), summing to 84 s.", "r²SCAN relaxation, 2 runs (6 atoms): 15 s (256 k-points, 7 steps) and 27 s (576 k-points, 5 steps) on 16 vCPUs (AMD EPYC).", "r²SCAN single point with band energies (6 atoms, 288 k-points, bands at 404 k-points): 18 s on 16 vCPUs (AMD EPYC).", "r²SCAN single point with density of states (6 atoms, 144 k-points, 1,152-point k-mesh for the density of states): 17 s on 16 vCPUs (AMD EPYC).", "r²SCAN+SOC single point with density of states (6 atoms, 144 k-points, 1,152-point k-mesh for the density of states): 44 s on 16 vCPUs (AMD EPYC).", "Together these used 39 vCPU-minutes."]}}